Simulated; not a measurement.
{"step": "Al(acac)Cl* → AlCl* + acac*", "abbreviations": {"acac": "acetylacetonate, C5H7O2"}, "face": "Al₃Sc(111)", "about": "Part of a network of reactions for the thermal atomic layer deposition of Al3Sc on itself. The slab was cut from the crystal at rev-vdW-DF2's lattice (a = 4.094 Å), and is 7.3 Å thick, with its lowest 50% of atoms held and Al and Sc outermost. In rev-vdW-DF2 it had the lowest surface energy of 9 endings of 5 low-index faces that aren't polar, each in its smallest cell, at chemical potentials midway between those of the film's equilibria with its two neighbouring solids. In rev-vdW-DF2's tests of this slab with Cl, CO and an adatom, a finer k-mesh than the energies' moved an energy of adsorption by up to 0.03 eV (2.3%), a wider cell (where the site was the same) by 0.04 eV (2.8%), and more held layers by 0.11 eV (7.6%), where the percentages are of those energies' mean size.", "method": "Plane-wave PAW DFT in our DFT code. rev-vdW-DF2 made the structures and vibrations, from starts that learned potentials proposed, and r²SCAN+rVV10, optB88-vdW and RPBE are single points on those structures. optB88-vdW is close kin to rev-vdW-DF2, so their agreement shows little, and RPBE has no dispersion, so it binds large fragments too weakly. A star marks what is adsorbed. Each fragment is alone in its cell on a clean face, where a film that grows is crowded and rough. Energies are electronic, with no zero-point energy unless they say so. The slab is Al48Sc16, with its lowest 32 atoms held, in a cell of 1.16 nm² by 25 Å, with a dipole correction. Its k-mesh is 2×2 shifted for structures and 3×3 shifted for energies, which are extrapolated from a Gaussian smearing of 0.2 eV. Each energy had a search for lower electronic states. rev-vdW-DF2's also tested for a magnet, and the other methods have spin only where it found one. Wavenumbers are with the slab held still, so by the reduced mass the stretch of a bond to one of its atoms is too low, by up to about half where that atom is much the lighter. Reactants and products are each at their lowest found, and apart, from runs that aren't among those timed here. Atoms count as bonded within 1.22 times the sum of their covalent radii plus 0.1 Å, and hollows of different stacking aren't told apart.", "search": "The learned potential PET-MAD began 32 scans, and refined the lowest. Another learned potential climbed from 32 copies of the lowest tops. DFT tried 3 of the lowest paths, and a lower one may exist. Moves between sites and conformers are taken to be faster than the step. One calculator jumped between all these structures, which is the likely cause of any warning on its trajectory's energy.", "known_errors": ["Against 15 barriers of small molecules on Ru, Rh, Ir and NiAl, derived from measurements (three are those of functionals that match molecular beams, one of them RPBE), the mean absolute error was 0.41 eV (46% of the mean size) in rev-vdW-DF2, 0.50 (55%) in r²SCAN+rVV10, 0.35 (39%) in optB88-vdW and 0.16 (18%) in RPBE. On average rev-vdW-DF2 put the 7 from the gas 0.56 eV (77%) too low, the 5 splittings on the surface 0.29 eV (31%) too low and the 3 recombinations 0.28 eV (22%) too high. In rev-vdW-DF2, 29 differences between them of over 0.2 eV (0.87 on average) were 58% off, and 86% had the right sign. So rev-vdW-DF2 missed our pass mark (0.2 eV and 25%, with differences under 50% off and 85% right in sign). RPBE met it. Trends between faces are barely tested. No measured case had a halogen, a precursor or a large ligand, or was on Mo or a silicide.", "In all 26 whole reactions that were checked against tabulated enthalpies (of metal halides, carbonyls and RuO₄), all four methods put the way from the gaseous precursor to the film too far uphill, by a mean 1.6 to 1.9 eV a molecule (47% to 57% of the mean size). Their spread doesn't show this error, and how it's shared among the steps is unknown.", "A random 162 steps were searched again on PET-MAD alone, about three times as hard and from another seed. In rev-vdW-DF2 its top was over 0.1 eV lower (about 14% of a typical barrier) in 24, and that much higher in 11. Only 10 of the lower ones were converged saddles that lead to the products, and those were at most 0.5 eV lower.", "As a test of the program alone, VASP made r²SCAN+rVV10 single points on the same structures for 1099 steps of smaller fragments without spin. Its barriers differed from our DFT code's by a mean 0.004 eV (0.6% of their mean size), and by at most 0.03."], "outcome": "The top is a saddle that was converged on DFT's forces, with a negative curvature along its mode. DFT relaxations from its two sides gave the structures before and after it. Those could stop at 0.05 eV/Å, so either may be a shelf and no true minimum. It's the highest point of a path of several stages, not all of which DFT followed. The reactants are still whole on both sides of this saddle, so it only changes how they're bound. A further search went on from there towards the products, and its top lies 0.19 eV lower in rev-vdW-DF2.", "top_above_the_reactants_eV": {"rev-vdW-DF2": 0.68, "r²SCAN+rVV10": 0.75, "optB88-vdW": 0.69, "RPBE": 1.23, "range": "0.55 eV, 66% of their mean size (0.07 eV without RPBE)"}, "reaction_energy_eV": {"rev-vdW-DF2": 0.13, "r²SCAN+rVV10": 0.08, "optB88-vdW": 0.14, "RPBE": 0.06, "range": "0.08 eV, 78% of their mean size (0.06 eV without RPBE)", "signs": "agree"}, "rates": {"about": "By transition-state theory, at kT/h over the highest in free energy of the top and the two sides, with no tunnelling, diffusion or count of equivalent paths. Where two fragments meet, a constant is per site, and is to be multiplied by both coverages. The adsorbate's atoms vibrate harmonically on a rigid slab, with imaginary modes and those under 50 cm⁻¹ raised to that, which understates the entropy of what is loosely bound.", "°C": [200, 300, 400], "forward": {"rev-vdW-DF2_zero_point_change_to_the_top_eV": -0.08, "rev-vdW-DF2_prefactor_over_the_top_at_300_°C_per_s": "1.6e+12", "log10_rate_constant_per_s": {"rev-vdW-DF2": [5.7, 6.9, 7.7], "r²SCAN+rVV10": [5.0, 6.3, 7.2], "optB88-vdW": [5.7, 6.9, 7.7], "RPBE": [-0.1, 2.1, 3.6], "range": [5.8, 4.8, 4.1], "range_without_RPBE": [0.7, 0.6, 0.5]}}, "backward": {"rev-vdW-DF2_zero_point_change_to_the_top_eV": -0.04, "rev-vdW-DF2_prefactor_over_the_top_at_300_°C_per_s": "5.0e+11", "log10_rate_constant_per_s": {"rev-vdW-DF2": [6.3, 7.2, 7.9], "r²SCAN+rVV10": [5.0, 6.2, 7.0], "optB88-vdW": [6.4, 7.3, 8.0], "RPBE": [-0.3, 1.8, 3.2], "range": [6.7, 5.5, 4.8], "range_without_RPBE": [1.4, 1.1, 1.0]}}}, "in_rev-vdW-DF2": {"apart": {"Al(acac)Cl*": "Al to 1 Al and 1 Sc; Cl to 1 Sc", "AlCl*": "Al to 3 Al", "acac*": "O to 1 Al and 1 Sc (×2)"}, "along_the_path": {"before": {"eV_against_the_top_on_the_structures_mesh": -0.38, "parting_Al1–O15_Å": 1.86, "bonded": "Al to 2 Al and 1 Sc; O to 1 Al (×2); C to 1 Al; C to 1 Al and 1 Sc; C to 1 Sc; H to 1 Sc"}, "top": {"eV_against_the_top_on_the_structures_mesh": 0.0, "parting_Al1–O15_Å": 1.85, "bonded": "Al to 2 Al and 1 Sc; C to 1 Sc (×2); O to 1 Al and 1 Sc; C to 1 Al and 1 Sc; H to 1 Sc; O to 1 Al"}, "after": {"eV_against_the_top_on_the_structures_mesh": -0.25, "parting_Al1–O15_Å": 1.84, "bonded": "Al to 2 Al and 1 Sc; O to 2 Al and 1 Sc; C to 1 Al and 1 Sc; C to 1 Sc; H to 1 Sc; O to 1 Al"}}, "at_the_top": {"bonds_to_the_slab_Å": {"Al1–Al(s)": [2.75, 2.82], "Al1–Sc(s)": [2.87], "C6–Sc(s)": [2.7], "O7–Al(s)": [1.93], "O7–Sc(s)": [2.39], "C10–Al(s)": [2.29], "C10–Sc(s)": [2.68], "C11–Sc(s)": [2.69], "H14–Sc(s)": [2.22], "O15–Al(s)": [1.92]}, "own_bonds_Å": {"C2–C6": 1.5, "C6–O7": 1.37, "C6–C8": 1.37, "C8–C10": 1.48, "C10–C11": 1.52, "Al1–O15": 1.85, "C10–O15": 1.45, "Al1–Cl16": 2.14}, "bader_charge_e": -2.14, "bader_charges_e": {"Al1": 1.15, "C2": 0.01, "C6": 0.43, "O7": -1.4, "C8": -0.1, "C10": -0.07, "C11": -0.03, "O15": -1.45, "Cl16": -0.82}, "work_function_eV": {"clean": 4.43, "with_it": 4.22}, "d_band_centre_of_the_bonded_atoms_when_clean_eV": 1.95, "largest_move_of_a_slab_atom_Å": 0.27, "wavenumbers_cm-1": "112i 51 57 77 80 114 125 161 168 197 211 223 252 282 295 347 374 426 476 483 525 547 640 776 804 879 940 988 1001 1022 1042 1149 1164 1289 1352 1364 1371 1390 1429 1500 1557 2719 2796 2937 2954 3018 3041 3070", "structure_Å": "Al1 0.00 0.00 2.09; C2 2.51 -3.38 3.05; H3 2.84 -2.61 3.77; H4 3.40 -3.59 2.41; H5 2.25 -4.31 3.58; C6 1.35 -2.85 2.26; O7 1.69 -1.78 1.48; C8 0.08 -3.35 2.36; H9 -0.02 -4.26 2.96; C10 -1.16 -2.82 1.76; C11 -2.39 -3.29 2.52; H12 -2.39 -4.38 2.68; H13 -2.43 -2.78 3.50; H14 -3.37 -2.99 2.05; O15 -1.17 -1.37 1.70; Cl16 0.54 -0.02 4.16; Sc(s) -0.08 1.65 -0.25; Al(s) -1.64 -0.78 -0.06; Al(s) 1.38 -0.79 -0.15; Sc(s) 2.72 -3.33 -0.02; Sc(s) -2.99 -3.43 -0.09; Al(s) -0.24 -3.60 -0.18"}}, "run_times": ["a search for a fragment's poses with the learned potential PET-MAD (80 atoms): 703 s on 16 vCPUs (Intel Xeon).", "a search for a step's saddles with the learned potential PET-MAD, 2 runs (80 atoms): 1,370 to 1,659 s each on 16 vCPUs (AMD EPYC).", "rev-vdW-DF2 search for a saddle and its ends in our DFT code, with the learned potential PET-MAD choosing the steps, 2 runs (80 atoms): 402 to 1,236 s each on 16 vCPUs (AMD EPYC, Intel Xeon).", "rev-vdW-DF2 relaxation of a slab in our DFT code (64 atoms): 17 s on 16 vCPUs (AMD EPYC).", "rev-vdW-DF2 single point on a slab in our DFT code, with a search for lower electronic states, 3 runs (64 to 80 atoms): 14 to 470 s each on 16 vCPUs (AMD EPYC, Intel Xeon).", "r²SCAN+rVV10 single point on a slab in our DFT code, with a search for lower electronic states, 2 runs (64 to 80 atoms): 59 to 105 s each on 16 vCPUs (AMD EPYC, Intel Xeon).", "optB88-vdW single point on a slab in our DFT code, with a search for lower electronic states, 2 runs (64 to 80 atoms): 23 to 45 s each on 16 vCPUs (AMD EPYC, Intel Xeon).", "RPBE single point on a slab in our DFT code, with a search for lower electronic states, 2 runs (64 to 80 atoms): 12 to 22 s each on 16 vCPUs (AMD EPYC).", "searches for saddles and their ends with a learned potential, and not DFT (80 atoms): 12 s on one shared H100.", "rev-vdW-DF2 force constants of an adsorbate by finite differences in our DFT code, 3 runs (80 atoms): 339 to 698 s each on 16 vCPUs (AMD EPYC, Intel Xeon)."]}